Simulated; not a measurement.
{"formula": "Zr6Co7Al16", "space_group": "Fm-3m", "property": "core-level shift in X-ray photoemission", "of": {"line": "Zr 3d", "reference": "zirconium, in space group 194"}, "method": {"name": "r²SCAN without spin–orbit coupling, with a core electron lifted to the Fermi level on one atom in a supercell of 29 atoms, and the valence electrons relaxed (ΔSCF). Our own script subtracts the reference crystal's result", "program": "VASP 6.6.1", "known_error": "Our only tests on magnets were ten lines of Fe, Co, Ni, NiO, Co₃Sn₂S₂, CuBi₂O₄ and VN (to which r²SCAN gives moments), of which divalent Cu's lay 1.5 eV below the measured one, and the others from 0.7 below to 0.4 above, while in ionic oxides without moments most lines were about 1 eV too high."}, "notes": ["A positive shift is a higher binding energy than the reference's. The initial-state part is from the level's depth in the ground state, and the screening part is positive where the hole is screened less well than in the reference. Satellites, vibrations and surfaces are left out.", "The level's depth is from the crystal's own cell, and the screening part from two runs of the supercell with the same settings, with the hole and without. There the hole's atom is a species of its own, and the others may have softer PAW files.", "The reference was calculated at its measured structure.", "The remaining notes are on the crystal's structure and ground state.", "r²SCAN puts the magnetic metals Cr, Fe and Co too low in energy beside many of their compounds, so one that has been made can seem unstable, most of all where that element is among its competing phases.", "r²SCAN can give a metal moments that are too large, or that the real one lacks, and can choose the wrong order."], "structure": {"cell": {"a": 12.005}, "sites": [["Zr", "24e", 0.3009, 0, 0], ["Co", "4a", 0, 0, 0], ["Co", "24d", 0, 0.25, 0.25], ["Al", "32f", 0.1184, 0.1184, 0.1184], ["Al", "32f", 0.3332, 0.3332, 0.3332]], "relaxed_in": "r²SCAN", "starting_structure": "a calculated one from the Materials Project"}, "values": {"binding_energy_from_the_fermi_level_eV": 178.79, "binding_energy_shift_eV": -0.01, "initial_state_part_eV": -0.08, "screening_part_eV": 0.07, "counted_from": "the Fermi level", "reference_counted_from": "the Fermi level"}, "ground_state": {"method": "r²SCAN", "program": "our DFT code", "energy_above_hull_meV_per_atom": 4, "magnetic_order": "ferrimagnetic"}, "notes_on_the_results": {"notes": ["The spins were started in the crystal's ferrimagnetic order. The reference, zirconium, is calculated with no moments allowed, so any shift includes what the moments themselves do."]}, "run_times": {"this_property": ["VASP, r²SCAN ground state with its core levels, 2 runs: 45 s (2 atoms, 5,733 k-points) and 19 min (29 atoms, 6×6×6 k-mesh, spin-polarised) on 16 vCPUs (AMD EPYC).", "VASP, r²SCAN ΔSCF core-level binding energy from a ground state and a core-hole run, 2 runs: 9.2 min (36 atoms, 48 k-points) and 10 min (29 atoms, 4×4×4 k-mesh, spin-polarised) on 16 vCPUs (AMD EPYC).", "Together these used 11 vCPU-hours.", "Its runs, timed or not, include those on its reference."]}}